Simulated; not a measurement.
{"formula": "Nb2NiB2", "space_group": "Cmmm", "property": "plasma frequency and Fermi velocity", "method": {"name": "r²SCAN", "program": "The DFT code and BoltzTraP2 26.3.1", "known_error": "In our tests on 28 metals, its plasma frequencies missed the measured ones by 13% in the median and were mostly too high, most of all in the magnets Fe and FeSn, at 1.7 and 2.6 times the measured."}, "notes": ["BoltzTraP2 interpolated the bands from 3807 irreducible k-points. The sums over the Fermi surface are at 300 K, without spin–orbit coupling. The plasma frequency is Drude's, unscreened. All electrons are taken to have one mean free path λ, which isn't calculated. Correlations that make electrons heavier are left out.", "These are the figures of the magnetic order that is given, and can change much with that order."], "caution": "The crystal's structure or ground state is in some doubt; see the notes after the results.", "structure": {"cell": {"a": 3.06, "b": 11.131, "c": 3.311}, "sites": [["Nb", "4i", 0, 0.1351, 0], ["Ni", "2c", 0.5, 0, 0.5], ["B", "4j", 0, 0.2924, 0.5]], "relaxed_in": "r²SCAN", "starting_structure": "a calculated one from the Open Quantum Materials Database"}, "values": {"plasma_frequency_eV": 3.36, "rms_fermi_velocity_1e5_m_per_s": 3.22, "resistivity_times_mean_free_path_1e-16_ohm_m2": 16.3, "lowest_plasma_frequency_eV": 3.15, "highest_plasma_frequency_eV": 3.51, "resistivity_times_mean_free_path_along_best_axis_1e-16_ohm_m2": 16.1, "resistivity_times_mean_free_path_along_worst_axis_1e-16_ohm_m2": 16.5}, "ground_state": {"method": "r²SCAN", "program": "dft", "energy_above_hull_meV_per_atom": 77, "magnetic_order": "antiferromagnetic", "kind_of_order_is_decided_in_this_method": false}, "notes_on_the_results": {"notes": ["The plasma frequency is 3.51 eV along c, 3.41 along a and 3.15 along b, with a root mean square of 3.36. On their own k-mesh, these sums have 0.47 states per eV and atom at the Fermi level.", "The resistivity times λ is 16.1 × 10⁻¹⁶ Ω m² along a, 16.3 along c and 16.5 along b, with a harmonic mean of 16.3.", "The remaining notes are on the crystal's structure and ground state.", "The magnetic order is undecided, since the lowest states are too close to rank with confidence. Only some starts reach its moments, and DFT often gives such a metal moments that the real one lacks, so this one's may not be real."]}, "run_times": {"this_property": ["r²SCAN single point with band energies, 12 runs (10 atoms, 864 k-points, spin-polarised): from 27 s (bands at 320 k-points) to 41 s (bands at 685 k-points) on 16 vCPUs (AMD EPYC), summing to 6.6 min.", "BoltzTraP2, band interpolation and Boltzmann transport, 3 runs (10 atoms, 14 bands): from 5 s (196 irreducible k-points) to 14 s (1,371 irreducible k-points) on 4 vCPUs (Intel Xeon), summing to 26 s.", "BoltzTraP2, band interpolation and Boltzmann transport (10 atoms, 14 bands, 3,807 irreducible k-points): 43 s on 32 vCPUs (Intel Xeon).", "Together these used 2.2 vCPU-hours."]}}